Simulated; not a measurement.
{"formula": "CuCrO2", "space_group": "R-3m", "property": "relaxed structure and ground state", "method": {"name": "PBE0", "program": "dft", "in_general": "The crystal is relaxed with density functional theory in a plane-wave PAW code, using PBE0, a hybrid functional with a quarter of exact exchange, with spin. DFT starts from a learned potential's guess (PET-MAD or PET-OMat) where that lies near the starting structure, and from the starting structure too where the guess goes far. A few collinear magnetic orders are tried wherever a moment survives, and the relaxation keeps the starting symmetry unless such an order lowers it. All this is at 0 K, for perfectly ordered crystals, without zero-point energy, spin–orbit coupling, a Hubbard U or long-range dispersion forces. Here r²SCAN relaxes each crystal first and searches its magnetic orders. PBE0 then relaxes it again on a coarser k-mesh, and its energy is corrected to the usual mesh by the change that r²SCAN shows between the two. In HSE06, where we tested it, that leaves an error of about 2 meV per atom in an insulator, and up to 20 in a metal. Where both functionals give a crystal no moments and a gap of over 0.15 eV, and r²SCAN shows that the coarser mesh displaces its structure, that is corrected in the same way."}, "values": {"volume_Å3_per_atom": 10.92, "density_g_per_cm3": 5.61, "formation_energy_eV_per_atom": -1.73, "band_gap_eV": 4.05, "least_direct_gap_eV": 4.28, "magnetic_order": "antiferromagnetic", "net_spin_moment_μB_per_formula_unit": 0.0, "largest_atomic_spin_moment_μB": 2.46}, "structure": {"cell": {"a": 2.979, "c": 17.052}, "sites": [["Cu", "3a", 0, 0, 0], ["Cr", "3b", 0, 0, 0.5], ["O", "6c", 0, 0, 0.1082]], "relaxed_in": "PBE0", "starting_structure": "a measured one from the Crystallography Open Database", "before_relaxation": {"space_group": "R-3m", "cell": {"a": 2.973, "c": 17.1}, "sites": [["Cu", "3a", 0, 0, 0], ["Cr", "3b", 0, 0, 0.5], ["O", "6c", 0, 0, 0.1079]]}}, "measured": ["Measured at an unlisted temperature: a = 2.973 Å and c = 17.100 Å (Zeitschrift für Kristallographie 211, 482, 1996; COD 8104066). The relaxed volume is 0.1% larger. In the measured cell, the relaxed fractional coordinates put every atom within 0.01 Å of its measured place."], "notes_on_the_results": {"notes": ["Relaxed CuCrO₂: space group R-3m, 4 atoms in the primitive cell, 10.92 Å³ per atom, 5.61 g/cm³", "Neighbours: Cu has 2 O at 1.85 Å (180° apart). Cr has 6 O at 1.99 Å [CrO₆ octahedron, angles 83 to 97°]. O has 1 Cu at 1.85 Å and 3 Cr at 1.99 Å. The shortest Cu–Cu distance is 2.98 Å, Cr–Cr 2.98 Å and Cu–Cr 3.32 Å.", "Formation energy: −1.730 eV per atom, from fcc Cu (space group Fm-3m), antiferromagnetic bcc Cr (space group Im-3m) and O₂ molecules.", "Magnetism: antiferromagnetic, with no net moment. Spins are opposed in 2/3 of the Cr–Cr pairs at 2.98 Å. The spins form (110) layers 1.5 Å apart, two up and two down. The moments within atomic spheres, whose radii are about 0.4 of each atom's shortest bond and so grow with it, are Cr ±2.46 μB. r²SCAN searched the magnetic orders from ten collinear starts, and its best with opposed spins was then relaxed in PBE0, as were parallel spins. In PBE0 it lies 9.2 meV per Cr below them. In r²SCAN itself, the best order with opposed spins lies 17.2 meV per Cr below parallel spins.", "This order strains the crystal by up to 0.3% and shifts atoms by up to 0.01 Å, which is averaged out in the structure above.", "r²SCAN had relaxed the crystal to 10.82 Å³ per atom.", "Band gap (PBE0): 4.05 eV, indirect. The least direct gap is 4.28 eV. That is in the zone of the magnetic cell, which is 4 times as large as the crystal's primitive cell and folds its bands. On this structure r²SCAN's gap is 1.97 eV, and its least direct gap is 2.21 eV."]}, "run_times": {"this_calculation": ["r²SCAN single point, 18 runs: from 1 s (4 atoms, 196 k-points, light settings) to 23 s (16 atoms, 64 k-points, spin-polarised) on 4 vCPUs, summing to 2.8 min.", "r²SCAN single point, 4 runs (spin-polarised): from 8 s (16 atoms, 64 k-points, light settings) to 81 s (16 atoms, 240 k-points) on 16 vCPUs, summing to 2.4 min.", "r²SCAN relaxation, 2 runs (spin-polarised): 13 s (4 atoms, 256 k-points, 7 steps) and 26 s (8 atoms, 100 k-points, 8 steps) on 4 vCPUs (AMD EPYC).", "r²SCAN relaxation (16 atoms, 60 k-points, spin-polarised, 6 steps): 34 s on 16 vCPUs (AMD EPYC).", "PBE0 single point, 4 runs (spin-polarised): from 19 s (4 atoms, 256 k-points) to 2.6 min (16 atoms, 64 k-points) on 16 vCPUs (AMD EPYC), summing to 6.7 min.", "PBEsol+U single point, 2 runs (spin-polarised): 2 s (4 atoms, 50 k-points) and 6 s (16 atoms, 20 k-points) on 4 vCPUs (AMD EPYC).", "PBE0 relaxation, 2 runs (spin-polarised, 5 steps): 5.8 min (4 atoms, 256 k-points) and 10 min (16 atoms, 64 k-points) on 16 vCPUs (AMD EPYC).", "r²SCAN single point with band energies, 2 runs (16 atoms, 240 k-points, spin-polarised): 27 s (bands at 127 k-points) and 28 s (bands at 72 k-points) on 16 vCPUs (AMD EPYC).", "PBE0 single point with band energies (16 atoms, 40 k-points, bands at 6 k-points, spin-polarised): 2.2 min on 16 vCPUs (AMD EPYC).", "Together these used 8.0 vCPU-hours."]}}